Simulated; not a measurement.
{"formula": "NaZn(BH4)3", "space_group": "P2_1/c", "property": "refractive index and optical absorption", "method": {"name": "r²SCAN by independent particles, moved to HSE06's gap, without excitons, local fields, phonons or spin–orbit coupling", "program": "dft", "known_error": "In our tests on 54 crystals with direct gaps over 1.2 eV, it missed the refractive index measured below the gap by 3% on average, while Abbe numbers were about a quarter too high, and absorption near the edge was often only half the measured."}, "notes": ["The onsets share the error of HSE06's gap. In our tests on 19 crystals other than halides to which it gave over 6 eV, HSE06 missed the measured gap, mostly an edge of absorption, by 0.65 eV on average, and was usually too narrow.", "Coordinates of k are in the reciprocal axes of the conventional cell.", "The remaining notes are on the crystal's structure and ground state.", "The gap in r²SCAN is typically 20 to 30% too narrow, by our tests."], "caution": "The crystal's structure or ground state is in some doubt; see the notes after the results.", "structure": {"cell": {"a": 9.332, "b": 4.395, "c": 16.12, "beta": 101.73}, "sites": [["Na", "4e", 0.202, 0.1287, 0.3474], ["Zn", "4e", 0.2673, 0.744, 0.5974], ["B", "4e", 0.1536, -0.2956, 0.2045], ["B", "4e", 0.1755, 0.6239, 0.4638], ["B", "4e", 0.499, 0.8559, 0.6253], ["H", "4e", -0.0374, 0.2877, 0.2823], ["H", "4e", 0.2125, 0.5547, 0.6868], ["H", "4e", 0.0588, -0.0238, 0.9295], ["H", "4e", 0.2346, 0.5907, 0.2643], ["H", "4e", 0.13, -0.0221, 0.6446], ["H", "4e", 0.1517, 0.8787, 0.4916], ["H", "4e", 0.2673, 0.6456, 0.4211], ["H", "4e", 0.2241, 0.0622, 0.0216], ["H", "4e", 0.3989, 0.4509, 0.1038], ["H", "4e", 0.4359, 0.0641, 0.306], ["H", "4e", 0.4366, 0.1522, 0.4322], ["H", "4e", 0.4536, -0.0935, 0.1341]], "relaxed_in": "r²SCAN", "starting_structure": "a calculated one from the Materials Project"}, "values": {"refractive_index_at_long_wavelengths": 1.58, "electronic_permittivity": 2.5, "refractive_index_at_589_nm": 1.6, "refractive_index_at_589_nm_by_polarisation": {"along b": 1.57, "perpendicular to the bc plane": 1.62, "along c": 1.62}, "birefringence_at_long_wavelengths": 0.047, "birefringence_at_589_nm": 0.05, "abbe_number": 46, "onset_of_direct_absorption_at_1_per_μm_eV": 7.44, "onset_above_band_gap_eV": 0.36, "onset_of_direct_absorption_at_10_per_μm_eV": 7.76, "direct_absorption_at_589_nm_per_μm": 0, "efficiency_of_an_ideal_solar_cell_0.5_μm_thick_by_direct_absorption_percent": 0.0}, "ground_state": {"method": "r²SCAN", "program": "dft", "energy_above_hull_meV_per_atom": 15, "magnetic_order": "none"}, "notes_on_the_results": {"notes": ["Every transition is moved up by 0.87 eV, which makes the least direct gap 7.34 eV, as in HSE06. The band gap in HSE06 is 7.09 eV, and without phonons nothing is absorbed between the two.", "The transition across r²SCAN's least direct gap, at a point near k = (0, 0.4, 0), is forbidden or nearly so: its Kane energy 2|p|²/m is under 0.01 eV. The first transition at that point whose mean Kane energy is 1 eV or more lies 0.36 eV higher.", "Some polarisation reaches 1 per μm at 7.42 eV, and at 7.61 eV all of them do, a spread of 0.19 eV. The first polarisation lies at 17° from c and the last along b, 90° apart.", "Up to 14 eV, the mean ε₂, smoothed, has peaks of 4.5 at 8.9 eV and 5.4 at 9.9 eV.", "The remaining notes are on the crystal's structure and ground state.", "The crystal's relaxation moved far from the starting structure."]}, "run_times": {"this_property": ["HSE06 single point with band energies (68 atoms, 15 k-points, bands at 9 k-points): 39 s on 32 vCPUs (AMD EPYC).", "r²SCAN single point with independent-particle optics, 2 runs (68 atoms, 30 k-points): 21 s (1 k-point for the optics, 117 empty bands) and 5.6 min (169 empty bands) on 16 vCPUs (AMD EPYC).", "Together these used 1.9 vCPU-hours."]}}